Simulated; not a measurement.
{"formula": "C13H12O5", "space_group": "P2_1", "property": "orbital make-up of the electronic states", "method": {"name": "r²SCAN+rVV10, with Löwdin's projections of the states", "program": "our DFT code", "known_error": "In our tests on 61 crystals, our DFT code and VASP agreed within 0.05 eV on a centre and 1 point on a share nine times in ten, but another choice of orbitals often changes a share by 10 to 60% of itself, and typically moves a centre by 0.1 eV, or by 0.3 for an early metal's d and 0.7 for a metal's p."}, "notes": ["Our DFT code projects the states on free atoms' orbitals, made orthogonal by Löwdin's method, and our own script averages over energy, so counts and shares are approximate.", "A shell's centre is the mean energy of the middle 80% of its filled states, over all its element's atoms, and its marks are the means around their 10% and 90% points. Its count includes its share of the bonds, so a formally empty shell has one too.", "What a shell has below the lowest energy that is counted, as in the 2s bands of N, O and F, is left out, so its count can be short.", "Energies are from the valence-band top, and states are counted down to −12 eV. A shell may have gaps between its marks, so its centre is a mean and needn't be a level. Weight in a distant band can pull a mark far out, and the centre too.", "The shares of the highest filled and the lowest empty state are means over any states that are degenerate with them. Those within 0.3 eV can differ, since a flatter band nearby can outweigh that state.", "The rest of the states lies in shells that aren't named, such as most elements' outer s, or in no orbital, as between the atoms.", "The remaining notes are on the crystal's structure and ground state.", "In a crystal of molecules, the gap in r²SCAN+rVV10 was typically 35 to 45% narrower than by G₀W₀ in our tests."], "values": {"filled_shells": {"C 2p": {"electrons_per_atom": 2.7, "centre_eV": -4.55, "lower_mark_eV": -8.9, "upper_mark_eV": -0.7}, "H 1s": {"electrons_per_atom": 0.7, "centre_eV": -5.35, "lower_mark_eV": -9.4, "upper_mark_eV": -2.3}, "O 2p": {"electrons_per_atom": 4.5, "centre_eV": -3.65, "lower_mark_eV": -7.9, "upper_mark_eV": -0.9}}, "shares_within_0.3_eV_of_the_valence_band_top_percent": {"C 2p": 88, "O 2p": 10, "the rest": 1}, "shares_within_0.3_eV_of_the_conduction_band_bottom_percent": {"C 2p": 75, "O 2p": 18, "H 1s": 3, "the rest": 4}, "shares_of_the_highest_filled_state_percent": {"C 2p": 84, "O 2p": 13, "H 1s": 1, "the rest": 2}, "shares_of_the_lowest_empty_state_percent": {"C 2p": 75, "O 2p": 19, "H 1s": 3, "the rest": 4}}, "structure": {"cell": {"a": 7.396, "b": 5.693, "c": 13.209, "beta": 102.39}, "sites": [["C", "2a", 0.0726, 0, 0.2876], ["C", "2a", 0.0932, 0.1867, 0.4668], ["C", "2a", 0.1133, 0.2313, 0.1295], ["C", "2a", 0.1389, 0.5217, 0.7467], ["C", "2a", 0.1484, 0.0269, 0.1889], ["C", "2a", 0.1507, 0.1961, 0.3656], ["C", "2a", 0.1706, 0.2491, 0.0363], ["C", "2a", 0.2432, 0.1698, 0.5434], ["C", "2a", 0.2458, 0.8439, 0.1554], ["C", "2a", 0.2655, 0.0645, 0.0022], ["C", "2a", 0.3049, 0.8636, 0.0626], ["C", "2a", 0.3898, 0.7855, 0.7787], ["C", "2a", 0.4059, 0.1647, 0.4973], ["H", "2a", 0.0495, 0.6969, 0.526], ["H", "2a", 0.0366, 0.3751, 0.1541], ["H", "2a", 0.1195, 0.3681, 0.329], ["H", "2a", 0.138, 0.4061, 0.9895], ["H", "2a", 0.237, 0.7654, 0.3685], ["H", "2a", 0.2498, 0.1641, 0.6258], ["H", "2a", 0.2736, 0.6853, 0.2013], ["H", "2a", 0.3059, 0.0794, 0.9284], ["H", "2a", 0.3807, 0.7198, 0.0374], ["H", "2a", 0.4049, 0.9752, 0.7778], ["H", "2a", 0.4355, 0.7151, 0.8566], ["H", "2a", 0.4658, 0.7014, 0.7267], ["O", "2a", 0.1069, 0.778, 0.3333], ["O", "2a", 0.1936, 0.7435, 0.7423], ["O", "2a", 0.2402, 0.3584, 0.7769], ["O", "2a", 0.3485, 0.1696, 0.3924], ["O", "2a", 0.4301, 0.6566, 0.4631]], "relaxed_in": "r²SCAN+rVV10", "starting_structure": "a measured one from the Crystallography Open Database"}, "ground_state": {"method": "r²SCAN+rVV10", "program": "our DFT code", "energy_above_hull_meV_per_atom": 239, "magnetic_order": "none"}, "run_times": {"this_property": ["Our DFT code, r²SCAN+rVV10 single point with density of states (60 atoms, 60 k-points, 400-point k-mesh for the density of states): 3.3 min on 16 vCPUs (Intel Xeon)."]}}